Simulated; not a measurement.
{"formula": "Tl2HgI2Br2", "space_group": "Ama2", "property": "relaxed structure and formation energy", "method": {"name": "r²SCAN+rVV10", "program": "our DFT code"}, "notes": ["The values with spin–orbit coupling rest on a further run, with no atom moved. All the others leave it out. In our tests on six compounds, our DFT code and VASP differed by 0.01 eV per atom on average in the coupling's effect on the formation energy.", "The hull is built from a list of measured and predicted phases of these elements, in the same method. Most of those were relaxed by a learned potential and then loosely by DFT, which in a few left the potential's cell as it was.", "Without spin–orbit coupling, which lowers free atoms of Tl, Pb, Bi and Po, the cohesive energy is too high.", "A label such as Tl1 counts that element's sites, in the structure's order.", "Our list of phases has no other structure of this formula, so none was compared.", "Without spin–orbit coupling, the gap in r²SCAN+rVV10 of a halide of Tl or Pb is typically about 10% too narrow.", "With spin–orbit coupling a gap in r²SCAN+rVV10 is usually too narrow, so it needn't be nearer the real one than the gap without."], "structure": {"cell": {"a": 11.389, "b": 10.809, "c": 8.17}, "sites": [["Tl", "4a", 0, 0, 0], ["Tl", "4b", 0.25, 0.2177, 0.4558], ["Hg", "4b", 0.25, 0.2879, 0.9756], ["I", "8c", 0.0388, 0.3026, 0.1416], ["Br", "4b", 0.25, 0.0722, 0.803], ["Br", "4b", 0.25, 0.4628, 0.7387]], "relaxed_in": "r²SCAN+rVV10", "before_relaxation": {"source": "a calculated one, made by putting other elements into a structure from the Materials Project or the Crystallography Open Database and relaxing it with the learned potential PET-OMat", "space_group": "Ama2", "cell": {"a": 11.611, "b": 11.708, "c": 8.464}, "sites": [["Tl", "4a", 0, 0, 0], ["Tl", "4b", 0.25, 0.1817, 0.4661], ["Hg", "4b", 0.25, 0.288, 0.9826], ["I", "8c", 0.0465, 0.2881, 0.1626], ["Br", "4b", 0.25, 0.0794, 0.8259], ["Br", "4b", 0.25, 0.4467, 0.7512]]}}, "values": {"formation_energy_eV_per_atom": -0.676, "energy_above_hull_meV_per_atom": 18, "cohesive_energy_eV_per_atom": 2.29, "band_gap_eV": 2.43, "gap_is_direct": false, "least_direct_gap_eV": 2.74, "density_g_per_cm3": 6.76, "volume_Å3_per_atom": 35.92, "magnetic_order": "none", "formation_energy_with_spin_orbit_eV_per_atom": -0.625, "band_gap_with_spin_orbit_eV": 2.3, "least_direct_gap_with_spin_orbit_eV": 2.5, "dimensions_of_bonding": 3, "is_polar": true, "nearest_neighbours_Å": {"Hg–Br": 2.71, "Hg–I": 2.77, "Tl–Br": 3.24}, "neighbours": {"Tl1": "4 Br (2 at 3.36 and 2 at 3.47 Å) and 4 I (2 at 3.50 and 2 at 3.65 Å)", "Tl2": "3 Br (1 at 3.24, 1 at 3.28 and 1 at 3.52 Å) and 4 I at 3.63 Å [distorted TlBr₃I₄ pentagonal bipyramid; 1 more Br at 4.03 Å]", "Hg": "2 Br at 2.71 and 2.72 Å and 2 I at 2.77 Å [HgBr₂I₂ tetrahedron, angles 103 to 121°]", "I": "1 Hg at 2.77 Å and 4 Tl (1 at 3.50, 2 at 3.63 and 1 at 3.65 Å)", "Br1": "1 Hg at 2.72 Å and 3 Tl (1 at 3.24 and 2 at 3.36 Å)", "Br2": "1 Hg at 2.71 Å and 4 Tl (1 at 3.28, 2 at 3.47 and 1 at 3.52 Å)"}, "shortest_distances_of_other_pairs_Å": {"Tl–Hg": 4.0}, "lowest_mixture_of_other_formulas": [{"formula": "Tl5Hg2I4Br5", "space_group": "I4/mcm", "share_of_atoms": 0.914, "formation_energy_eV_per_atom": -0.728}, {"formula": "HgI2", "space_group": "Cmc2_1", "share_of_atoms": 0.086, "formation_energy_eV_per_atom": -0.332, "structure_is_from": "the Materials Project"}], "energy_above_that_mixture_meV_per_atom": 18}, "notes_on_the_results": {"notes": ["DFT reaches this structure both by itself and after a learned potential has taken the relaxation's first steps. No distortion of lower symmetry was looked for, except any that an order of spins or orbitals brings, so the crystal may be unstable against one.", "Through its 4 I and 4 Br, Tl1 shares faces with 2 Tl, edges with 6 Tl and 2 Hg, and corners with 4 Tl and 4 Hg. Through its 4 I and 3 Br, Tl2 shares faces with 2 Tl, edges with 4 Tl and 2 Hg, and corners with 6 Tl and 3 Hg. Through its 2 I and 2 Br, Hg shares edges with 4 Tl, and corners with 7 Tl.", "The formation energy is relative to hcp Tl, solid Hg, solid I₂ and solid Br₂.", "No moments survive from a start with parallel spins.", "The band gap is indirect, from the zone-boundary point k = (0, 1, 0) to a point near k = (0, 0, 0.5). The least direct gap lies at a point near k = (0, 0.78, 0). Here k is in the reciprocal axes of the conventional cell."], "on_the_method": {"known_error": "On compounds with a large volume per atom in our tests, it missed measured formation enthalpies by 0.06 eV per atom and volumes by 1.7% on average. Its competing phases and elements may have used any of our builds. Put on one zero, their energies agreed within 0.13 meV per atom in nine of ten, but about one magnetic run in fifty ended in another state."}}, "run_times": {"relaxation_and_ground_state": ["The learned potential PET-MAD, first guess at the structure, which DFT may not use (14 atoms): 13 s on 4 vCPUs (AMD EPYC).", "Our DFT code, r²SCAN+rVV10 single point, 3 runs (14 atoms): from 20 s (16 k-points) to 46 s (18 k-points, spin-polarised) on 4 vCPUs (Intel Xeon), summing to 92 s.", "Our DFT code, r²SCAN+rVV10 relaxation, 3 runs (14 atoms): from 17 s (16 k-points, 6 steps) to 24 s (96 k-points, 2 steps) on 16 vCPUs (Intel Xeon), summing to 64 s.", "Our DFT code, r²SCAN+rVV10 relaxation (14 atoms, 16 k-points, 3 steps): 24 s on 4 vCPUs (Intel Xeon).", "Our DFT code, r²SCAN+rVV10 single point with band energies, 2 runs (14 atoms, 18 k-points): 17 s (bands at 43 k-points) and 19 s (bands at 23 k-points) on 16 vCPUs (Intel Xeon).", "Our DFT code, r²SCAN+rVV10+SOC single point with band energies, 2 runs (14 atoms, 16 k-points): 43 s (bands at 14 k-points) and 73 s (with a search for the band edges over many further k-points) on 16 vCPUs (Intel Xeon).", "Together these used 66 vCPU-minutes."]}}